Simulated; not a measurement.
{"series": "Guests making the same hops into vacancies of amorphous Ru₄₆W₂₈N₂₆, in which only the guest changes", "guest": "Au", "host": "amorphous Ru₄₆W₂₈N₂₆", "what": "One Au atom on a site of Ru or W, hopping into a vacancy of that site's element beside it. A real glass needn't diffuse by vacancies, which can close up, above all when it's warm.", "method": "Plane-wave PAW DFT in our DFT code, in neutral cells at the host's own lattice, with a Gaussian smearing of 0.1 eV and no vibrational terms. r²SCAN relaxed the atoms to about 0.025 eV/Å, and ran climbing-image elastic bands to 0.06, at the one k-point (¼, ¼, ¼) and without the program's default test that a top has only one unstable direction. Its energies are single points with a search for lower electronic states, on a shifted 2×2×2 mesh, with a smooth cutoff centred on 510 eV, and are extrapolated to no smearing. PBEsol and RPBE have the same structures, scaled to the host's volume in that functional, with no relaxation or search of their own, so a very low barrier can come out negative. They start from r²SCAN's state, or for a foreign guest from V to Ni afresh, with a moment on it.", "search": "The learned potential PET-MAD-S 1.6 tried 24 random vacancies, each with up to three of its nearest like atoms. 22 stayed open at both ends of a hop with a barrier, and each took its easiest such hop. r²SCAN ran 12 of them for the host's own atom, and these are among those that it confirmed. So they aren't a fair sample of all its sites, and probably favour that atom over a guest. A guest starts from that atom's band. The potential also relaxed three bowed paths for it, and r²SCAN ran the lowest that went another way, if that was about as low. Other neighbours' hops, and the vacancy's way back round the guest, weren't tried.", "definitions": "The substitution energy is that of exchanging a host atom for the guest, with both elements as reservoirs. It and the binding count from any lower state to which the host relaxed once its atom was put back (host_settled_by_eV). A vacancy's formation energy is against its own element too. The binding is positive where the guest makes the vacancy cheaper to form. The barrier is the path's top over its start. The activation over the host's own atom is the guest's barrier, less that atom's on the same hop and less the binding. An element's reference is its crystal, relaxed in each functional: face-centred cubic Au; hexagonal close-packed Ru; body-centred cubic W. A rate is (kT/h) exp(−barrier/kT), with that prefactor assumed, for a guest that is already at the start. It ignores the hop back, and so is no rate of diffusion. Neighbours lie within 0.45 Å of the sum of the two covalent radii. Charges and volumes are Bader's, and are null where the program warned of unstable basins at or beside the guest, and for Be, whose charges proved erratic. Moments are Hirshfeld's, and in a host that is otherwise no magnet a small one on the cell alone may be an artefact. atoms_near lists those within 3.6 Å of the guest, by their x, y and z from it in Å. band is at the one k-point, and gives each image's distance of the guest from its start in Å, and its energy in eV. Of the other bands, an unfinished one was usually stopped as too high, so its top is no saddle, and one to no well ends under 0.05 eV below its top. band's_warnings are the program's own codes. estimated_change_at_a_relaxed_volume_eV comes from the pressures and the bulk modulus, and isn't included in any value.", "lab_check": "This sort of host hasn't been checked. In metallic glasses, changes between guests in the main method's mean activation over the host's own atom missed those in measured activation energies of diffusion by 105% of their size.", "known_errors": "Sites differ, and one guest's barriers in one host scatter by a median 60% of their mean. A missed path leaves a barrier too high. Twice as many bowed paths from another seed moved 48 barriers by a mean of 0.000 eV (0.0% of their mean size). Going from the one k-point to the mesh moved 1309 barriers of voids and vacancies by a mean of 0.05 eV (5% of their mean size), and a 3×3×3 mesh then moved 16 voids' barriers by a mean of 0.02 eV (1% of their mean size). VASP's r²SCAN, on the same structures, differed from 23 barriers by a mean of 0.005 eV (0.5% of their mean size). The test of a top's order left 13 voids' barriers unchanged, 12 of them in metallic glasses. Three more, in trial cells of nitrides, gave no comparison, as the repeat found a lower start. No larger cell was tried.", "the_host": {"cells": "3 periodic cells with no surface, chosen from four or five for a low energy and no strong Bragg peak, though so small a cell can be partly ordered or demixed. Learned potentials quenched them from the melt (NEP89, under 1 GPa, at about 9 and 30 K/ps; PET-MAD-S 1.6 at about 200 K/ps), with springs to keep hot anions from pairing. The learned PET-MAD-S 1.6 annealed each briefly and kept whichever of 400 or more local disturbances, swaps of unlike atoms among them, lowered it, and r²SCAN relaxed it to about zero stress. Such a glass can still settle further, and a deposited film can be more porous, less pure or crystalline.", "atoms_in_a_cell": {"N": 28, "Ru": 50, "W": 30}, "in_r²SCAN_without_spin": {"density_g_cm3": 13.04, "one_cell's_rough_bulk_modulus_GPa": 260, "states_at_the_Fermi_level_per_eV_and_atom": 0.58, "mean_Bader_charges_e": {"N": -1.32, "Ru": -0.07, "W": 1.34}}}, "over_the_hops": {"on_Ru_sites": {"substitution_energy_eV": {"count": 2, "mean": {"r²SCAN": 0.69, "PBEsol": 0.64, "RPBE": 0.69}, "r²SCAN's_range": [-0.07, 1.45], "r²SCAN's_standard_error": 0.76, "methods'_agreement_beyond_0.05_eV": {"on_each_member's_sign": {"agree": 1, "disagree": 0, "too_close_to_tell": 1}, "on_each_pair's_order": {"agree": 1, "disagree": 0}}}, "binding_to_the_vacancy_eV": {"count": 1, "mean": {"r²SCAN": 0.65, "PBEsol": 0.68, "RPBE": 0.59}, "methods'_agreement_beyond_0.05_eV": {"on_each_member's_sign": {"agree": 1, "disagree": 0}}}, "barrier_eV": {"count": 1, "mean": {"r²SCAN": 0.43, "PBEsol": 0.4, "RPBE": 0.32}, "methods'_agreement_beyond_0.05_eV": {"on_each_member's_sign": {"agree": 1, "disagree": 0}}}, "activation_over_the_host's_own_atom_eV": null}, "on_W_sites": {"substitution_energy_eV": {"count": 2, "mean": {"r²SCAN": 2.05, "PBEsol": 2.16, "RPBE": 1.94}, "r²SCAN's_range": [1.88, 2.23], "r²SCAN's_standard_error": 0.17, "methods'_agreement_beyond_0.05_eV": {"on_each_member's_sign": {"agree": 2, "disagree": 0}, "on_each_pair's_order": {"agree": 1, "disagree": 0}}}, "binding_to_the_vacancy_eV": {"count": 1, "mean": {"r²SCAN": -0.8, "PBEsol": -0.91, "RPBE": -0.74}, "methods'_agreement_beyond_0.05_eV": {"on_each_member's_sign": {"agree": 1, "disagree": 0}}}, "barrier_eV": {"count": 2, "mean": {"r²SCAN": 1.15, "PBEsol": 1.22, "RPBE": 1.18}, "r²SCAN's_range": [0.89, 1.41], "r²SCAN's_standard_error": 0.26, "methods'_agreement_beyond_0.05_eV": {"on_each_member's_sign": {"agree": 2, "disagree": 0}, "on_each_pair's_order": {"agree": 1, "disagree": 0}}}, "activation_over_the_host's_own_atom_eV": {"count": 1, "mean": {"r²SCAN": 0.77, "PBEsol": 0.84, "RPBE": 0.79}, "methods'_agreement_beyond_0.05_eV": {"on_each_member's_sign": {"agree": 1, "disagree": 0}}}}}, "hops": [{"hop": 1, "cell": 1, "between_sites_of": "W", "no_binding": "The guest's places with and without the vacancy are 1.3 Å apart, so the difference between two sites might count as binding.", "barrier_eV": {"r²SCAN": 0.89, "PBEsol": 0.94, "RPBE": 0.91}, "end_over_start_eV": {"r²SCAN": 0.72, "PBEsol": 0.79, "RPBE": 0.83}, "substitution_energy_eV": {"r²SCAN": 1.88, "PBEsol": 2.03, "RPBE": 1.82}, "barrier_of_the_host's_own_atom_eV": {"r²SCAN": 1.16, "PBEsol": 1.02, "RPBE": 1.23}, "vacancy's_formation_energy_with_no_guest_eV": {"PBEsol": 1.94, "RPBE": 1.07}, "log10_of_the_hop's_rate_per_s": {"100 °C": {"r²SCAN": 0.9, "PBEsol": 0.2, "RPBE": 0.5, "spread": 0.7}, "400 °C": {"r²SCAN": 6.5, "PBEsol": 6.1, "RPBE": 6.3, "spread": 0.4}}, "in_r²SCAN": {"with_no_vacancy": {"distance_from_the_site_Å": 0.9, "neighbours": {"N": {"count": 1, "shortest_Å": 2.49, "mean_Å": 2.49}, "Ru": {"count": 8, "shortest_Å": 2.63, "mean_Å": 2.89}, "W": {"count": 1, "shortest_Å": 2.64, "mean_Å": 2.64}}, "charge_e": -0.3, "volume_Å³": 18.8, "moment_μB": 0.0}, "at_the_start": {"neighbours": {"N": {"count": 2, "shortest_Å": 2.15, "mean_Å": 2.19}, "Ru": {"count": 6, "shortest_Å": 2.64, "mean_Å": 2.89}, "W": {"count": 2, "shortest_Å": 2.72, "mean_Å": 2.85}}, "charge_e": -0.1, "volume_Å³": 19.2, "moment_μB": 0.0, "atoms_near": "N 0.53 2.02 0.48; N 1.94 -1.02 -0.42; Ru 0.78 -2.36 -0.88; Ru -1.74 -2.09 -0.06; W -1.26 2.05 1.28; Ru -2.82 0.21 -0.42; W -1.01 -0.93 -2.65; Ru -1.36 1.78 -1.98; Ru -0.18 -2.03 2.25; Ru 2.36 -1.46 1.38; Ru -2.18 -0.55 2.41; N 0.61 -1.92 -2.82; W 0.91 3.21 -1.01"}, "at_the_top": {"neighbours": {"N": {"count": 3, "shortest_Å": 2.04, "mean_Å": 2.22}, "Ru": {"count": 2, "shortest_Å": 2.85, "mean_Å": 2.9}, "W": {"count": 3, "shortest_Å": 2.71, "mean_Å": 2.88}}, "charge_e": 0.21, "volume_Å³": 19.5, "moment_μB": 0.0, "atoms_near": "N 0.57 -1.51 1.25; N 0.73 1.05 -1.76; N -0.63 1.27 1.98; W -0.35 2.63 0.58; Ru -2.54 1.18 -0.54; W -2.18 -1.51 -1.25; Ru -0.55 -2.82 0.68; N -0.58 -2.59 -1.29; W 2.21 1.76 -0.95; N -1.38 -0.34 -2.75; N 1.63 2.79 0.54; N -1.45 2.88 -1.01; N 1.68 -1.20 -2.72; N 3.36 0.15 -0.73; W 0.37 0.23 -3.51"}, "moving_most_across_the_top": "the guest", "at_the_end": {"neighbours": {"N": {"count": 2, "shortest_Å": 1.96, "mean_Å": 2.01}, "Ru": {"count": 2, "shortest_Å": 3.17, "mean_Å": 3.19}, "W": {"count": 3, "shortest_Å": 2.77, "mean_Å": 2.92}}, "charge_e": 0.29, "volume_Å³": 20.6, "moment_μB": 0.0}, "jump_Å": 2.2, "neighbours_left_behind": 6, "other_atoms_that_moved_over_1_Å": [], "band": [[0.0, 0.0], [0.4, 0.08], [0.7, 0.25], [1.2, 0.51], [1.6, 0.78], [2.0, 0.9], [2.2, 0.79], [2.3, 0.8], [2.2, 0.8], [2.2, 0.77]], "other_bands'_tops_eV": ["0.90"], "moved_with_spin": false, "rise_in_the_cell's_pressure_from_start_to_top_GPa": 0.25, "estimated_change_at_a_relaxed_volume_eV": {"barrier": 0.0}}}, {"hop": 2, "cell": 1, "between_sites_of": "W", "barrier_eV": {"r²SCAN": 1.41, "PBEsol": 1.5, "RPBE": 1.44}, "end_over_start_eV": {"r²SCAN": 0.27, "PBEsol": 0.29, "RPBE": 0.42}, "substitution_energy_eV": {"r²SCAN": 2.23, "PBEsol": 2.28, "RPBE": 2.07}, "binding_to_the_vacancy_eV": {"r²SCAN": -0.8, "PBEsol": -0.91, "RPBE": -0.74}, "activation_over_the_host's_own_atom_eV": {"r²SCAN": 0.77, "PBEsol": 0.84, "RPBE": 0.79}, "barrier_of_the_host's_own_atom_eV": {"r²SCAN": 1.44, "RPBE": 1.39}, "log10_of_the_hop's_rate_per_s": {"100 °C": {"r²SCAN": -6.2, "PBEsol": -7.4, "RPBE": -6.5, "spread": 1.2}, "400 °C": {"r²SCAN": 2.6, "PBEsol": 1.9, "RPBE": 2.4, "spread": 0.7}}, "in_r²SCAN": {"with_no_vacancy": {"distance_from_the_site_Å": 0.3, "neighbours": {"N": {"count": 1, "shortest_Å": 2.35, "mean_Å": 2.35}, "Ru": {"count": 8, "shortest_Å": 2.59, "mean_Å": 2.86}, "W": {"count": 4, "shortest_Å": 2.95, "mean_Å": 3.05}}, "charge_e": -0.25, "volume_Å³": 16.9, "moment_μB": 0.0}, "at_the_start": {"neighbours": {"N": {"count": 2, "shortest_Å": 2.23, "mean_Å": 2.37}, "Ru": {"count": 8, "shortest_Å": 2.67, "mean_Å": 2.88}, "W": {"count": 3, "shortest_Å": 2.94, "mean_Å": 3.06}}, "charge_e": -0.09, "volume_Å³": 16.9, "moment_μB": 0.0, "atoms_near": "N 1.48 -1.36 -0.96; N -1.06 0.32 -2.25; Ru -1.09 0.57 2.37; Ru -1.67 -1.76 1.27; Ru 0.12 2.74 -0.42; Ru 2.37 1.46 0.32; Ru -2.15 -1.32 -1.32; N 1.67 1.83 -1.43; Ru 1.50 -0.03 2.45; W 2.43 -1.54 0.62; W -2.00 1.79 -1.39; Ru -3.07 0.36 0.57; Ru 0.45 -3.08 -0.61; W 0.74 2.34 2.05; N -0.81 -2.58 -2.14"}, "at_the_top": {"neighbours": {"N": {"count": 3, "shortest_Å": 2.01, "mean_Å": 2.07}, "Ru": {"count": 2, "shortest_Å": 2.68, "mean_Å": 2.68}, "W": {"count": 2, "shortest_Å": 3.1, "mean_Å": 3.12}}, "charge_e": 0.45, "volume_Å³": 18.6, "moment_μB": 0.0}, "moving_most_across_the_top": "the guest", "at_the_end": {"neighbours": {"N": {"count": 4, "shortest_Å": 2.12, "mean_Å": 2.17}, "Ru": {"count": 3, "shortest_Å": 2.7, "mean_Å": 2.89}, "W": {"count": 2, "shortest_Å": 2.87, "mean_Å": 3.15}}, "charge_e": 0.55, "volume_Å³": 16.3, "moment_μB": 0.0}, "jump_Å": 2.67, "neighbours_left_behind": 11, "other_atoms_that_moved_over_1_Å": [], "band": [[0.0, 0.0], [0.1, 0.04], [0.3, 0.18], [0.7, 0.61], [1.1, 1.11], [1.4, 1.33], [1.8, 1.2], [2.0, 0.98], [2.3, 0.58], [2.6, 0.22], [2.7, 0.14]], "moved_with_spin": false, "rise_in_the_cell's_pressure_from_start_to_top_GPa": 0.95, "estimated_change_at_a_relaxed_volume_eV": {"barrier": -0.03}}}, {"hop": 3, "cell": 2, "between_sites_of": "Ru", "no_barrier": "From both sites the guest relaxed to within 1 Å of one place, so it makes no hop between them.", "substitution_energy_eV": {"r²SCAN": 1.45, "PBEsol": 1.37, "RPBE": 1.39}, "binding_to_the_vacancy_eV": {"r²SCAN": 0.65, "PBEsol": 0.68, "RPBE": 0.59}, "barrier_of_the_host's_own_atom_eV": {"r²SCAN": 1.18, "PBEsol": 1.12, "RPBE": 1.26}, "vacancy's_formation_energy_with_no_guest_eV": {"r²SCAN": 0.17, "PBEsol": 0.48, "RPBE": 0.08}, "in_r²SCAN": {"with_no_vacancy": {"distance_from_the_site_Å": 0.2, "neighbours": {"N": {"count": 1, "shortest_Å": 2.32, "mean_Å": 2.32}, "Ru": {"count": 7, "shortest_Å": 2.58, "mean_Å": 2.72}, "W": {"count": 3, "shortest_Å": 2.64, "mean_Å": 2.84}}, "charge_e": -0.46, "volume_Å³": 16.6, "moment_μB": 0.0}, "at_the_start": {"neighbours": {"N": {"count": 1, "shortest_Å": 2.22, "mean_Å": 2.22}, "Ru": {"count": 7, "shortest_Å": 2.61, "mean_Å": 2.88}, "W": {"count": 4, "mean_Å": 3.02}}, "charge_e": -0.37, "volume_Å³": 19.0, "moment_μB": 0.0, "atoms_near": "N -1.98 -0.84 -0.57; Ru 2.22 -1.37 0.11; Ru -1.85 1.72 -0.91; W 2.16 1.29 0.95; Ru -2.01 1.20 1.61; Ru 0.12 -2.79 0.71; Ru -0.13 2.84 0.76; W 0.54 -1.34 2.62; Ru 0.27 1.21 2.78; W -2.29 -1.82 1.20; Ru 2.50 0.45 -1.88; W 0.49 2.64 -1.78; N 2.45 2.21 -0.90; W -2.60 -0.24 -2.34; Ru 1.14 -2.88 -1.79"}}}, {"hop": 4, "cell": 3, "between_sites_of": "Ru", "no_binding": "Beside the vacancy the guest led to an arrangement that is lower for the host's own atom too, and that gain would count as binding.", "doubts": ["Some of these results are doubtful; see the notes after them."], "barrier_eV": {"r²SCAN": 0.43, "PBEsol": 0.4, "RPBE": 0.32}, "end_over_start_eV": {"r²SCAN": -0.33, "PBEsol": -0.3, "RPBE": -0.35}, "substitution_energy_eV": {"r²SCAN": -0.07, "PBEsol": -0.09, "RPBE": -0.02}, "barrier_of_the_host's_own_atom_eV": {"r²SCAN": 0.61, "PBEsol": 0.64, "RPBE": 0.46}, "log10_of_the_hop's_rate_per_s": {"100 °C": {"r²SCAN": 7.1, "PBEsol": 7.6, "RPBE": 8.6, "spread": 1.5}, "400 °C": {"r²SCAN": 9.9, "PBEsol": 10.2, "RPBE": 10.8, "spread": 0.9}}, "host_settled_by_eV": {"r²SCAN": 0.26}, "in_r²SCAN": {"with_no_vacancy": {"distance_from_the_site_Å": 0.2, "neighbours": {"Ru": {"count": 5, "shortest_Å": 2.62, "mean_Å": 2.74}, "W": {"count": 5, "shortest_Å": 2.81, "mean_Å": 2.98}}, "charge_e": -0.6, "volume_Å³": 19.1, "moment_μB": 0.0}, "at_the_start": {"neighbours": {"Ru": {"count": 4, "shortest_Å": 2.64, "mean_Å": 2.78}, "W": {"count": 4, "shortest_Å": 2.81, "mean_Å": 2.86}}, "charge_e": -0.58, "volume_Å³": 20.7, "moment_μB": 0.0, "atoms_near": "Ru -0.68 2.55 -0.16; Ru 2.38 -0.17 -1.25; W -2.64 0.10 -0.96; N -2.51 -1.18 0.55; W 2.27 -0.08 1.69; Ru 1.85 2.08 0.51; W -1.14 -1.76 1.96; W 1.25 -2.55 0.64; Ru 0.76 -1.97 -2.06; N 0.78 -1.48 2.44; N -1.57 0.13 -2.62; N 2.92 -1.53 0.34; W 1.58 2.29 -2.01; N -0.73 -3.30 0.65"}, "at_the_top": {"neighbours": {"Ru": {"count": 4, "shortest_Å": 2.56, "mean_Å": 2.85}, "W": {"count": 5, "shortest_Å": 2.7, "mean_Å": 3.02}}, "charge_e": -0.52, "volume_Å³": 20.8, "moment_μB": 0.0, "atoms_near": "Ru -0.44 2.28 -1.07; W -0.91 -2.27 1.14; Ru 2.09 1.72 -0.34; W 2.53 -0.50 0.90; N 1.04 -2.00 1.64; N -2.25 -1.67 -0.35; Ru -2.66 -0.38 1.20; W -2.40 -0.34 -1.81; Ru 2.42 -0.49 -2.00; W 1.48 -2.93 -0.22; Ru 0.44 3.06 1.19; W -2.29 2.16 1.09; Ru 0.85 -0.73 3.15"}, "moving_most_across_the_top": "the guest", "at_the_end": {"neighbours": {"Ru": {"count": 6, "shortest_Å": 2.68, "mean_Å": 2.76}, "W": {"count": 5, "shortest_Å": 2.8, "mean_Å": 2.94}}, "charge_e": -0.66, "volume_Å³": 19.3, "moment_μB": 0.0}, "jump_Å": 2.21, "neighbours_left_behind": 4, "other_atoms_that_moved_over_1_Å": [], "band": [[0.0, 0.0], [0.4, 0.14], [1.0, 0.35], [1.4, 0.16], [1.8, -0.09], [2.0, -0.26], [2.2, -0.32]], "moved_with_spin": false, "rise_in_the_cell's_pressure_from_start_to_top_GPa": 0.13, "estimated_change_at_a_relaxed_volume_eV": {"barrier": 0.0}}, "notes_on_the_results": {"doubts": ["At the start, a host atom lies over 1 Å from its place in the hop of the host's own atom.", "At the end, a host atom lies over 1 Å from its place in the hop of the host's own atom."]}}], "run_times": ["r²SCAN relaxations and elastic bands in our DFT code, for a hop into a vacancy, 3 runs (107 atoms): 35 to 79 s each on one H200.", "searches for lower electronic states, and single points in r²SCAN, PBEsol and RPBE, in our DFT code, 6 runs (107 to 108 atoms): 39 to 167 s each on one H200.", "a search for paths on the learned potential PET-MAD-S 1.6, 4 runs (107 atoms): 49 to 560 s each on 4 vCPUs (Intel Xeon).", "r²SCAN relaxations and elastic bands in our DFT code, for a hop into a vacancy, 5 runs (107 atoms): 19 to 55 s each on one H100.", "searches for lower electronic states, and single points in r²SCAN, PBEsol and RPBE, in our DFT code, 10 runs (107 to 108 atoms): 36 to 123 s each on one H100.", "r²SCAN relaxations in our DFT code, of a guest on the host's site, 4 runs (108 atoms): 213 to 352 s each on 8 vCPUs (AMD EPYC 9755).", "r²SCAN relaxation of an element's crystal in our DFT code, 3 runs (1 to 2 atoms): 7 to 12 s each on 8 vCPUs (AMD EPYC).", "PBEsol relaxation of an element's crystal in our DFT code, 3 runs (1 to 2 atoms): 7 to 9 s each on 8 vCPUs (AMD EPYC).", "RPBE relaxation of an element's crystal in our DFT code, 3 runs (1 to 2 atoms): 7 to 8 s each on 8 vCPUs (AMD EPYC)."]}